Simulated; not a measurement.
{"formula": "Ag3RuCl8", "space_group": "C222", "property": "plasma frequency and Fermi velocity", "method": {"name": "r²SCAN+rVV10", "program": "The DFT code and BoltzTraP2 26.3.1", "known_error": "In our tests on 28 metals, its plasma frequencies missed the measured ones by 13% in the median and were mostly too high, most of all in the magnets Fe and FeSn, at 1.7 and 2.6 times the measured."}, "notes": ["BoltzTraP2 interpolated the bands from 838 irreducible k-points. The sums over the Fermi surface are at 300 K, without spin–orbit coupling. The plasma frequency is Drude's, unscreened. All electrons are taken to have one mean free path λ, which isn't calculated. Correlations that make electrons heavier are left out.", "These are the figures of the magnetic order that is given, and can change much with that order.", "The remaining notes are on the crystal's structure and ground state.", "Without a U, r²SCAN+rVV10 can turn an insulating oxide or halide with moments into a metal.", "r²SCAN+rVV10 can give a metal moments that are too large, or that the real one lacks, and can choose the wrong order."], "caution": "The crystal's structure or ground state is in some doubt; see the notes after the results.", "structure": {"cell": {"a": 6.953, "b": 10.767, "c": 7.678}, "sites": [["Ag", "2a", 0, 0, 0], ["Ag", "4k", 0.25, 0.25, 0.7594], ["Ru", "2d", 0, 0, 0.5], ["Cl", "4g", 0, 0.2314, 0], ["Cl", "4h", 0, 0.2186, 0.5], ["Cl", "8l", 0.2394, -0.0026, 0.7118]], "relaxed_in": "r²SCAN+rVV10", "starting_structure": "a calculated one from the Alexandria database"}, "values": {"plasma_frequency_eV": 1.66, "rms_fermi_velocity_1e5_m_per_s": 2.44, "resistivity_times_mean_free_path_1e-16_ohm_m2": 50.2, "lowest_plasma_frequency_eV": 0.4, "highest_plasma_frequency_eV": 2.32, "resistivity_times_mean_free_path_along_best_axis_1e-16_ohm_m2": 25.7, "resistivity_times_mean_free_path_along_worst_axis_1e-16_ohm_m2": 458, "spin_polarisation_of_current_percent": 7}, "ground_state": {"method": "r²SCAN+rVV10", "program": "dft", "energy_above_hull_meV_per_atom": 18, "magnetic_order": "ferromagnetic"}, "notes_on_the_results": {"notes": ["The plasma frequency is 2.32 eV along c, 1.66 along a and 0.40 along b, with a root mean square of 1.66.", "The resistivity times λ is 25.7 × 10⁻¹⁶ Ω m² along c, 53.5 along a and 458 along b, with a harmonic mean of 50.2.", "The mean plasma frequency is 1.22 eV for the majority spin and 1.14 eV for the minority spin, which add in squares. In these sums the two spins have 0.08 and 0.35 states per eV and atom, with root-mean-square velocities of 4.19 and 1.84 × 10⁵ m/s. With one relaxation time, the current's spin polarisation is 7%, in favour of the majority spin.", "The remaining notes are on the crystal's structure and ground state.", "Another structure of this formula, one built by analogy with a form of Ag₃PuCl₈, in space group R-3m, lies 17 meV per atom below the crystal.", "The ground state leaves out spin–orbit coupling, which is strong on Ru, and can change or remove the moments, and with them the order and any gap."]}, "run_times": {"this_property": ["r²SCAN+rVV10 single point with band energies, 8 runs (12 atoms, 384 k-points, spin-polarised): from 43 s (bands at 60 k-points) to 2.7 min (bands at 320 k-points) on 16 vCPUs (Intel Xeon), summing to 12 min.", "BoltzTraP2, band interpolation and Boltzmann transport, 4 runs (12 atoms, 9 bands): from 3 s (124 irreducible k-points) to 5 s (838 irreducible k-points) on 4 vCPUs (Intel Xeon), summing to 15 s.", "Together these used 3.3 vCPU-hours."]}}